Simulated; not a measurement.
{"formula": "C10H18CdO9", "space_group": "C2/c", "property": "orbital make-up of the electronic states", "method": {"name": "r²SCAN+rVV10, with Löwdin's projections of the states", "program": "our DFT code", "known_error": "In our tests on 61 crystals, our DFT code and VASP agreed within 0.05 eV on a centre and 1 point on a share nine times in ten, but another choice of orbitals often changes a share by 10 to 60% of itself, and typically moves a centre by 0.1 eV, or by 0.3 for an early metal's d and 0.7 for a metal's p."}, "notes": ["Our DFT code projects the states on free atoms' orbitals, made orthogonal by Löwdin's method, and our own script averages over energy, so counts and shares are approximate.", "A shell's centre is the mean energy of the middle 80% of its filled states, over all its element's atoms, and its marks are the means around their 10% and 90% points. Its count includes its share of the bonds, so a formally empty shell has one too.", "What a shell has below the lowest energy that is counted, as in the 2s bands of N, O and F, is left out, so its count can be short.", "In our tests against measurement (in arXiv:1505.05245 and arXiv:2007.11150), r²SCAN put the d states of Zn and Cd 1.6 to 3.2 eV too high.", "Energies are from the valence-band top, and states are counted down to −12 eV, or −17 for Cd 4d. A shell may have gaps between its marks, so its centre is a mean and needn't be a level. Weight in a distant band can pull a mark far out, and the centre too.", "The shares of the highest filled and the lowest empty state are means over any states that are degenerate with them. Those within 0.3 eV can differ, since a flatter band nearby can outweigh that state.", "The rest of the states lies in shells that aren't named, such as most elements' outer s, or in no orbital, as between the atoms. Most metals' empty p shells aren't projected on, so their neighbours' counts and shares take in part of that weight.", "The remaining notes are on the crystal's structure and ground state.", "The gap in r²SCAN+rVV10 is typically 20 to 30% too narrow, by our tests."], "structure": {"cell": {"a": 7.432, "b": 8.091, "c": 22.542, "beta": 97.66}, "sites": [["Cd", "4e", 0, 0.2146, 0.25], ["H", "8f", 0.08, 0.4316, 0.7301], ["H", "8f", 0.0838, 0.2858, 0.0318], ["H", "8f", 0.1484, 0.2389, 0.5545], ["H", "8f", 0.1322, 0.3489, 0.9045], ["H", "8f", 0.1531, 0.4417, 0.3834], ["H", "8f", 0.1658, 0.1893, 0.6867], ["H", "8f", 0.1603, 0.0022, 0.417], ["H", "8f", 0.2124, 0.4113, 0.122], ["H", "8f", 0.2238, 0.3576, 0.6545], ["C", "8f", 0.0479, 0.1601, 0.0181], ["C", "8f", 0.0837, 0.1333, 0.5309], ["C", "8f", 0.1337, 0.0267, 0.0496], ["C", "8f", 0.1728, 0.1089, 0.1557], ["C", "8f", 0.2285, 0.4449, 0.8958], ["O", "4e", 0, 0.4968, 0.25], ["O", "8f", 0.0962, 0.002, 0.1846], ["O", "8f", 0.1613, 0.2611, 0.1672], ["O", "8f", 0.2227, 0.4891, 0.597], ["O", "8f", 0.2189, 0.3021, 0.6935]], "relaxed_in": "r²SCAN+rVV10", "starting_structure": "a measured one from the Crystallography Open Database"}, "values": {"filled_shells": {"Cd 4d": {"electrons_per_atom": 10.0, "centre_eV": -5.93, "lower_mark_eV": -6.7, "upper_mark_eV": -3.9}, "H 1s": {"electrons_per_atom": 0.5, "centre_eV": -5.88, "lower_mark_eV": -8.7, "upper_mark_eV": -2.7}, "C 2p": {"electrons_per_atom": 2.7, "centre_eV": -4.47, "lower_mark_eV": -8.7, "upper_mark_eV": -0.8}, "O 2p": {"electrons_per_atom": 4.9, "centre_eV": -3.53, "lower_mark_eV": -7.6, "upper_mark_eV": -0.9}}, "shares_within_0.3_eV_of_the_valence_band_top_percent": {"C 2p": 69, "O 2p": 23, "H 1s": 3, "Cd 4d": 1, "the rest": 4}, "shares_within_0.3_eV_of_the_conduction_band_bottom_percent": {"C 2p": 82, "O 2p": 6, "H 1s": 4, "the rest": 8}, "shares_of_the_highest_filled_state_percent": {"C 2p": 72, "O 2p": 21, "H 1s": 3, "Cd 4d": 1, "the rest": 3}, "shares_of_the_lowest_empty_state_percent": {"C 2p": 76, "O 2p": 9, "H 1s": 7, "the rest": 7}}, "ground_state": {"method": "r²SCAN+rVV10", "program": "our DFT code", "energy_above_hull_meV_per_atom": 82, "magnetic_order": "none"}, "notes_on_the_results": {"notes": ["The remaining notes are on the crystal's structure and ground state.", "Its volume ends 6% smaller than in the measured structure from which it began. The calculation leaves out thermal and zero-point expansion."]}, "run_times": {"this_property": ["Our DFT code, r²SCAN+rVV10 single point with density of states (76 atoms, 75 k-points, 300-point k-mesh for the density of states): 2.6 min on 16 vCPUs (AMD EPYC)."]}}